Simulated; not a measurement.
{"formula": "KGeBrF2", "space_group": "P2_1/m", "property": "orbital make-up of the electronic states", "method": {"name": "r²SCAN+rVV10, with Löwdin's projections of the states", "program": "our DFT code", "known_error": "In our tests on 61 crystals, our DFT code and VASP agreed within 0.05 eV on a centre and 1 point on a share nine times in ten, but another choice of orbitals often changes a share by 10 to 60% of itself, and typically moves a centre by 0.1 eV, or by 0.3 for an early metal's d and 0.7 for a metal's p."}, "notes": ["Our DFT code projects the states on free atoms' orbitals, made orthogonal by Löwdin's method, and our own script averages over energy, so counts and shares are approximate.", "A shell's centre is the mean energy of the middle 80% of its filled states, over all its element's atoms, and its marks are the means around their 10% and 90% points. Its count includes its share of the bonds, so a formally empty shell has one too.", "What a shell has below the lowest energy that is counted, as in the 2s bands of N, O and F, is left out, so its count can be short.", "Energies are from the valence-band top, and states are counted down to −12 eV, or −17 for K 3p and Ge 4s. A shell may have gaps between its marks, so its centre is a mean and needn't be a level. Weight in a distant band can pull a mark far out, and the centre too.", "The shares of the highest filled and the lowest empty state are means over any states that are degenerate with them. Those within 0.3 eV can differ, since a flatter band nearby can outweigh that state.", "The rest of the states lies in shells that aren't named, such as most elements' outer s, or in no orbital, as between the atoms. Most metals' empty p shells aren't projected on, so their neighbours' counts and shares take in part of that weight.", "These states are calculated without spin–orbit coupling, which would split Br 4p.", "The remaining notes are on the crystal's structure and ground state.", "The gap of a halide in r²SCAN+rVV10 is typically 25 to 35% too narrow, by our tests."], "values": {"filled_shells": {"K 3p": {"electrons_per_atom": 6.0, "centre_eV": -11.83, "lower_mark_eV": -11.9, "upper_mark_eV": -11.8}, "Ge 4s": {"electrons_per_atom": 1.6, "centre_eV": -4.63, "lower_mark_eV": -7.8, "upper_mark_eV": -0.3}, "Ge 4p": {"electrons_per_atom": 1.2, "centre_eV": -3.01, "lower_mark_eV": -5.0, "upper_mark_eV": -0.3}, "Br 4p": {"electrons_per_atom": 5.5, "centre_eV": -1.51, "lower_mark_eV": -3.3, "upper_mark_eV": -0.5}, "F 2p": {"electrons_per_atom": 5.6, "centre_eV": -4.07, "lower_mark_eV": -6.2, "upper_mark_eV": -2.7}}, "shares_within_0.3_eV_of_the_valence_band_top_percent": {"Br 4p": 44, "Ge 4s": 26, "Ge 4p": 19, "F 2p": 10, "the rest": 2}, "shares_within_0.3_eV_of_the_conduction_band_bottom_percent": {"Ge 4p": 73, "F 2p": 8, "Br 4p": 7, "the rest": 12}, "shares_of_the_highest_filled_state_percent": {"Br 4p": 45, "Ge 4s": 26, "Ge 4p": 19, "F 2p": 9, "the rest": 1}, "shares_of_the_lowest_empty_state_percent": {"Ge 4p": 76, "F 2p": 7, "Br 4p": 6, "the rest": 11}}, "structure": {"cell": {"a": 5.824, "b": 6.087, "c": 6.954, "beta": 109.64}, "sites": [["K", "2e", 0.1192, 0.25, 0.3334], ["Ge", "2e", 0.3498, 0.25, 0.8841], ["Br", "2e", 0.7651, 0.25, 0.8232], ["F", "4f", 0.2347, 0.0363, 0.6911]], "relaxed_in": "r²SCAN+rVV10", "starting_structure": "a calculated one, made by putting other elements into a structure from the Materials Project or the Crystallography Open Database and relaxing it with the learned potential PET-OMat"}, "ground_state": {"method": "r²SCAN+rVV10", "program": "our DFT code", "energy_above_hull_meV_per_atom": 69, "magnetic_order": "none"}, "notes_on_the_results": {"notes": ["The highest energy at which K 3p holds most of the states is −11.76 eV, and the next band begins 3.80 eV above that."]}, "run_times": {"this_property": ["Our DFT code, r²SCAN+rVV10 single point with density of states (10 atoms, 80 k-points, 810-point k-mesh for the density of states): 18 s on 16 vCPUs (Intel Xeon)."]}}